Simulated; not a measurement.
{"formula": "CsRbRu2S4", "space_group": "Cm", "property": "band gap", "method": {"name": "HSE06, without phonons or spin–orbit coupling", "program": "dft", "known_error": "In our one test on a magnet of a 4d or 5d metal HSE06's gap was about 2 eV wider than the measured one, and in 44 magnetic insulators of 3d metals it missed by 0.7 eV on average."}, "notes": ["Whether the gap is direct is judged in the zone of the magnetic cell, which is twice as large as the crystal's primitive cell and folds its bands.", "An atomic sphere holds only a third to three quarters of a 4d or 5d ion's spin.", "The remaining notes are on the crystal's structure and ground state.", "r²SCAN+rVV10 can choose the wrong magnetic order, or give one to a crystal that really has none."], "caution": "Some of these results are doubtful; see the notes after them.", "structure": {"cell": {"a": 12.644, "b": 5.406, "c": 6.923, "beta": 116.89}, "sites": [["Cs", "2a", 0, 0, 0], ["Rb", "2a", 0.3398, 0, 0.2801], ["Ru", "4b", 0.1661, 0.2502, 0.6353], ["S", "2a", 0.0053, 0, 0.5142], ["S", "2a", 0.3258, 0, 0.7533], ["S", "2a", 0.6569, 0, 0.3689], ["S", "2a", 0.678, 0, 0.9048]], "relaxed_in": "r²SCAN+rVV10", "starting_structure": "a calculated one from the Open Quantum Materials Database"}, "values": {"band_gap_eV": 1.02, "gap_type": "indirect", "least_direct_gap_eV": 1.22, "sizes_of_the_largest_moments_within_atomic_spheres_μB": {"Ru": 1.22}}, "ground_state": {"method": "r²SCAN+rVV10", "program": "dft", "energy_above_hull_meV_per_atom": 93, "band_gap_eV": 0.25, "magnetic_order": "antiferromagnetic"}, "notes_on_the_results": {"notes": ["HSE06 can hold up moments and open a false gap in a compound of a 4d or 5d metal that is really a metal, as many ruthenates and molybdates are.", "The remaining notes are on the crystal's structure and ground state.", "The crystal's relaxation began in space group Imm2 with 8 atoms in the primitive cell, and didn't keep that symmetry.", "Calculated moments can open a gap as narrow as this crystal's in one that is really a metal, as r²SCAN's do in TaSe₂, though a real gap may also be wider.", "The ground state leaves out spin–orbit coupling, which is strong on Ru, and can change or remove the moments, and with them the order and any gap."]}, "run_times": {"this_property": ["HSE06 single point with band energies, 2 runs (16 atoms, 24 k-points, spin-polarised): 93 s (bands at 7 k-points) and 2.6 min (bands at 16 k-points) on 16 vCPUs (Intel Xeon)."]}}